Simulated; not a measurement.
{"formula": "Na2TlNpCl6", "space_group": "R3", "property": "refractive index and optical absorption", "method": {"name": "r²SCAN+rVV10 by independent particles, moved to HSE06's gap, without excitons, local fields, phonons or spin–orbit coupling", "program": "dft", "known_error": "We have no test on magnets, and in our tests on 54 other crystals with direct gaps over 1.2 eV, it missed the refractive index measured below the gap by 3% on average."}, "notes": ["In a magnet one shift for all transitions is crude, and those within an ion's own shell, which colour many such crystals, are missing. With Tl and Np, spin–orbit coupling could lower the edge by anything from almost nothing to about 1.2 eV, and no value from this spectrum is corrected for that. If p, d or f levels of Tl and Np form a band edge, spin–orbit coupling mixes them, which can brighten a weak or forbidden transition, though not one that parity forbids, and can shrink the spread between polarisations. r²SCAN+rVV10 misplaces the f levels of Np, so the transitions from or to them are unreliable.", "Spin–orbit coupling, which is left out, splits a partly filled f shell, and may change the gap and this spectrum markedly.", "The onsets share the error of HSE06's gap. We have no test on such magnets, and in our tests on four magnetic dioxides of actinides HSE06 missed the measured gap by 0.3 eV on average.", "Coordinates of k are in the reciprocal axes of the conventional cell.", "The remaining notes are on the crystal's structure and ground state.", "A partly filled 5f shell has several states in r²SCAN, and a calculation can end in one that is up to 0.1 eV per atom above the lowest, with another gap and another ranking of the magnetic orders.", "The ground state's moments on neptunium are the spins alone, without the orbital moments that spin–orbit coupling brings. The real moments on neptunium, and their order, may be quite different, or they may vanish.", "r²SCAN puts the filled 5f levels of neptunium too high and the empty ones too low, so the real gap may be much wider than r²SCAN's, as it was by 1.5 to 2 eV in our tests of three dioxides.", "r²SCAN+rVV10 can choose the wrong magnetic order, or give one to a crystal that really has none."], "caution": "Some of these results are doubtful; see the notes after them.", "values": {"refractive_index_at_long_wavelengths": 1.71, "electronic_permittivity": 2.94, "refractive_index_at_589_nm": 1.74, "refractive_index_at_589_nm_by_polarisation": {"across c": 1.74, "along c": 1.75}, "birefringence_at_long_wavelengths": 0.002, "birefringence_at_589_nm": 0.005, "abbe_number": 38, "onset_of_direct_absorption_at_1_per_μm_eV": 4.88, "onset_above_band_gap_eV": 1.05, "onset_of_direct_absorption_at_10_per_μm_eV": 5.07, "direct_absorption_at_589_nm_per_μm": 0, "efficiency_of_an_ideal_solar_cell_0.5_μm_thick_by_direct_absorption_percent": 0.0}, "structure": {"cell": {"a": 7.143, "c": 19.234}, "sites": [["Na", "3a", 0, 0, 0], ["Na", "3a", 0, 0, 0.4864], ["Tl", "3a", 0, 0, 0.2084], ["Np", "3a", 0, 0, 0.6847], ["Cl", "9b", 0.0124, 0.3461, 0.7518], ["Cl", "9b", 0.0183, 0.5945, 0.2547]], "relaxed_in": "r²SCAN+rVV10", "starting_structure": "a calculated one from the Alexandria database"}, "ground_state": {"method": "r²SCAN+rVV10", "program": "dft", "energy_above_hull_meV_per_atom": 55, "magnetic_order": "ferromagnetic", "kind_of_order_is_decided_in_this_method": false}, "notes_on_the_results": {"notes": ["Every transition is moved up by 1.90 eV, which makes the least direct gap 3.84 eV, as in HSE06. That is also its band gap, to within 0.02 eV.", "The transition across r²SCAN+rVV10's least direct gap, at the zone-boundary point k = (0, 0, 1.5), is forbidden or nearly so: its Kane energy 2|p|²/m is under 0.01 eV. The first transition at that point whose mean Kane energy is 1 eV or more lies 3.01 eV higher.", "Direct absorption that is under 1 per μm, but can still matter in a thick piece, begins at the least direct gap of 3.84 eV.", "Some polarisation reaches 1 per μm at 4.09 eV, but from 4.14 to 4.86 eV none does, and only at 4.91 eV do they all. By axis, it is first reached at 4.91 eV across c and 4.09 eV along c. In between, the strongest absorption falls back to 0.00 per μm, at 4.41 eV.", "Up to 11 eV, the mean ε₂, smoothed by 0.1 eV, has peaks of 1.1 at 5.3 eV and 4.5 at 8.5 eV.", "A weaker band lies below the main absorption, and the onset at 1 per μm may be either's.", "The remaining notes are on the crystal's structure and ground state.", "The magnetic order is undecided, since the lowest states are too close to rank with confidence. The spins lie 7.1 Å or more apart and hardly couple, so they would be paramagnetic at all but the lowest temperatures."]}, "run_times": {"this_property": ["HSE06 single point with band energies, 2 runs (10 atoms, 3×3×3 k-mesh, bands at 3 k-points, spin-polarised): 2.6 to 18 min each on 16 vCPUs (Intel Xeon).", "PBEsol+U single point, 3 runs (10 atoms, 2×2×2 k-mesh, spin-polarised): 6 to 19 s each on 4 vCPUs (Intel Xeon), summing to 36 s.", "PBEsol+U search for the lowest filling of the orbitals (10 atoms, 2×2×2 k-mesh, spin-polarised, light settings): 25 s on 4 vCPUs (Intel Xeon).", "r²SCAN+rVV10 single point with independent-particle optics, 2 runs (10 atoms, 162 k-points, spin-polarised): 1.7 min (1 k-point for the optics, 31 empty bands) and 7.6 min (63 empty bands, k·p interpolation between the k-points) on 16 vCPUs (Intel Xeon).", "Together these used 8.0 vCPU-hours."]}}